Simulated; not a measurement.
{"subject": "A step of wet etching: the Si–Si bond of SiH(SiH₃)₂–SiH₃, attacked in water by OH⁻ with N(CH₃)₄⁺, with 3 further water molecules", "context": "The cluster is a free molecule that stands for one site of silicon, with no lattice to hold it. The etchant is met in concentrated TMAH. Clusters and etchants are crossed systematically, so this needn't be a workable etch, and one step's rate isn't a film's etch rate.", "cluster_smiles": "[SiH3][SiH:1]([SiH3])[SiH3:2]", "etchant_smiles": "[OH-:3].C[N+](C)(C)C", "numbered_atoms": "1 is the centre, 2 leaves it, and 3 or an atom like it attacks. Protons on N, O, S and halogens are free to move, so the names are of the starting forms.", "total_charge": 0, "method": {"search": "A learned potential (OrbMol-v2), with a correction for the solvent that we fitted to DFT, searched at random for the complexes, intermediates and saddles, with protons passing directly or by way of the other molecules. It kept only paths on which the named etchant breaks the named bond, though a water may bind the centre too, and which leave the cluster's other bonds whole. So an attack by another of the molecules, on another bond or on a capping group may be faster. Most of that search ran on a quicker network that we taught to copy the potential, which then refined the lowest. All structures are closed shells, so no path by way of radicals, or of the solid's own electrons and holes, was searched.", "structures_and_vibrations": "B3LYP-D4 in PySCF, in a C-PCM continuum of water with SMD's radii (but at least 2 Å for metals), then converged the lowest candidates, followed each saddle downhill to both its ends by relaxations in short steps, and gave the vibrations, by differences of its forces. Its basis is def2-SVP on H to F, and def2-TZVP on heavier atoms without the main groups' f functions, with diffuse functions on N, chalcogens and halogens. Every structure, vibration and energy here is from DFT or beyond. ", "energies": "Final energies are single points by PySCF, in the def2-TZVPD basis with density fitting, in SMD's continuum of water at 25 °C, with SMD18's radii for Br and I and at least 2 Å for each metal. Elements past Kr have def2's scalar-relativistic core potentials, and there is no other relativity, no spin–orbit coupling and no counterpoise correction. The second continuum is C-PCM, with 1.2 times the van der Waals radii (1.32 Å for H, and at least 2.4 Å for metals) and no surface tensions. The values in a vacuum are on the same structures. There most ions with two or more negative charges don't bind their last electrons, which only the basis holds in. CCSD(T) is a composite estimate of its basis limit in a vacuum, with ωB97M-V's solvation energy added: Hartree–Fock in quadruple zeta, MP2's correlation extrapolated from triple and quadruple zeta (both by PySCF), and Psi4's DLPNO-CCSD(T) less its local MP2 in triple zeta, with its normal cut-offs, but for a tight one on pairs and looser ones on triples. The bases are jun-cc-pV(n+d)Z for H, B to F and Al to Cl, cc-pwCVnZ for the d block, and aug-cc-pwCVnZ less its highest diffuse shell for the heavier p block, with core potentials from Cu on. The d block's outer cores and the heavier p block's d shells are correlated, and other cores are frozen. On 14 small reactions of ours, the local approximation was 0.014 eV (0.6% of their mean size) from canonical CCSD(T) on average, and at most 0.04 eV (3%), and bound every complex a little too weakly.", "charges_and_bond_orders": "Charges, Wiberg's bond orders (both in intrinsic atomic orbitals) and frontier levels are ωB97M-V's in SMD. Atoms are numbered by their lines in that point's own structure, and angles are in degrees.", "free_energies": "A free energy adds to each method's energy the zero-point and thermal terms of a rigid rotor and harmonic oscillator, with Grimme's free-rotor entropy for soft modes, at 1 mol/L. Each state is the lowest arrangement that was found for it, with no symmetry number or entropy of conformers, so values are for one bond. Changes of conformer and of hydrogen bonds, the moves of protons away from an intermediate's centre or within the reactants' and products' complexes, and a metal's uptake of water are all taken to be fast.", "barriers_and_rates": "The barrier is the largest rise in free energy along the path, from the separate reactants, their complex, or any intermediate that is reached before that rise's top. B3LYP-D4, with estimated thermal terms, judges which minima off the path are so reached. But where such a minimum seemed deep enough to raise the barrier, and its way in lay within about 30 kJ/mol of that top, ωB97M-V at 25 °C settles it for all methods. Every method's barrier is along the path that is lowest by ωB97M-V, which needn't be its own lowest. Rates are Eyring's, with no tunnelling or recrossing. The continuum is that of pure water at 25 °C at every temperature, which is a rough stand-in for a hot or concentrated bath, and its own entropy is counted in the energy. Bringing molecules together costs a gas's entropy here, so a barrier from the separate reactants probably grows too fast with temperature, by roughly 15 kJ/mol in 100 K, and these rates give no reliable activation energy."}, "known_errors": "These calculations missed their check against measurements, in every method. On 31 measured rates of molecules in water, ωB97M-V's barriers are 13 kJ/mol (17%) off on average, which is over a hundredfold in rate. It orders 49 of 53 clearly different pairs of molecules' rates rightly, but its differences are about as far off as the measured ones are large. Against 19 etch rates of Si, Ge and their compounds, each taken as one site's barrier, it's 27 kJ/mol (30%) off, and orders only 16 of 21 clear pairs rightly, so it doesn't predict selectivities. Its 22 activation energies are 30 kJ/mol (51%) too low on average. No molecule tested an oxidation, fluoride's attack on Si, or any bond of Si or Ge but Si–O, and nothing tested HfO₂, ZrO₂, a low-k film or any III–V compound but AlN. For Si–Si and Si–H bonds, ωB97M-V's barriers are 4 kJ/mol (5%) off on average against five etch rates of silicon, in baths with no oxidant. Water's own path also runs in such a bath, so a barrier above water's doesn't mean that this etchant slows the step. In our own tests, three new searches in place of the one, with an earlier and less thorough way of following them up, moved 102 barriers by 4 kJ/mol (6%) on average, 13 of them by over 10, and by at most 26. Converging and vibrating the structures again in a triple-zeta basis on every atom moved 21 smaller cases' barriers by 1.2 kJ/mol (1.4%) on average, and by at most 4. The forces leave out the grid's response. Adding it, on a finer grid, moved 34 structures' free energies by 0.3 kJ/mol on average (0.4% of a typical barrier), and by at most 3.", "separate_reactants": {"about": "The zero of every level is the cluster alone at 1 mol/L, and the etchant together with its waters at 1 mol/L, each in the continuum. That leaves out the coming together of C₄H₁₂N⁺ and OH⁻ from a dilute bath, whose free energy is +6 kJ/mol by ωB97M-V at 1 mol/L, from three waters round each.", "cluster": {"centre": "Si2", "centre's_charge": -0.0, "centre's_neighbours": [{"atoms": "Si2–Si4", "group": "SiH₃, which leaves", "length_ang": 2.346, "bond_order": 1.0, "charge": 0.41}, {"atoms": "Si2–Si1", "group": "SiH₃", "length_ang": 2.346, "bond_order": 1.0, "charge": 0.41, "angle_from_the_leaving_atom": 110}, {"atoms": "Si2–Si3", "group": "SiH₃", "length_ang": 2.346, "bond_order": 1.0, "charge": 0.41, "angle_from_the_leaving_atom": 110}, {"atoms": "Si2–H8", "group": "H", "length_ang": 1.491, "bond_order": 0.96, "charge": -0.09, "angle_from_the_leaving_atom": 109}], "highest_filled_eV": -9.767, "lowest_empty_eV": 1.078}, "etchant_with_its_waters": {"molecules": "C₄H₁₂N⁺ + OH⁻ + 3 H₂O", "highest_filled_eV": -9.823}}, "mechanism": "associative: the centre takes a new group, and the bond breaks afterwards", "lowest_path_found": [{"point": "the reactants' complex", "molecules": "C₄H₁₂N⁺ + Si₄H₁₀ + OH⁻ + 3 H₂O", "free_energy_at_25_C_kJ_per_mol": {"ωB97M-V": 27.4, "PBE0-D3(BJ)": 27.4, "r²SCAN-D4": 29.6, "LC-ωPBE-D3(BJ)": 26.3, "ωB97M-V in C-PCM": 34.7}, "energy_without_thermal_terms_by_ωB97M-V_kJ_per_mol": -25.6, "centre": "Si2", "centre's_charge": -0.01, "centre's_neighbours": [{"atoms": "Si2–Si4", "group": "SiH₃, which leaves", "length_ang": 2.345, "bond_order": 1.0, "charge": 0.41}, {"atoms": "Si2–Si1", "group": "SiH₃", "length_ang": 2.344, "bond_order": 1.0, "charge": 0.41, "angle_from_the_leaving_atom": 111}, {"atoms": "Si2–Si3", "group": "SiH₃", "length_ang": 2.346, "bond_order": 1.0, "charge": 0.4, "angle_from_the_leaving_atom": 110}, {"atoms": "Si2–H17", "group": "H", "length_ang": 1.484, "bond_order": 0.96, "charge": -0.1, "angle_from_the_leaving_atom": 109}]}, {"point": "saddle 1", "what": "Between the two ends of its descents, Si2–O5 forms.", "unstable_mode_per_cm": "113i", "that_mode_mostly_changes": ["Si2–O5"], "free_energy_at_25_C_kJ_per_mol": {"ωB97M-V": 46.1, "PBE0-D3(BJ)": 50.2, "r²SCAN-D4": 50.2, "LC-ωPBE-D3(BJ)": 53.0, "ωB97M-V in C-PCM": 36.7}, "energy_without_thermal_terms_by_ωB97M-V_kJ_per_mol": -16.9, "centre": "Si2", "centre's_charge": 0.17, "centre's_neighbours": [{"atoms": "Si2–Si4", "group": "SiH₃, which leaves", "length_ang": 2.404, "bond_order": 0.89, "charge": 0.26}, {"atoms": "Si2–Si1", "group": "SiH₃", "length_ang": 2.337, "bond_order": 0.98, "charge": 0.39, "angle_from_the_leaving_atom": 100}, {"atoms": "Si2–Si3", "group": "SiH₃", "length_ang": 2.338, "bond_order": 0.98, "charge": 0.4, "angle_from_the_leaving_atom": 101}, {"atoms": "Si2–O5", "group": "OH", "length_ang": 2.306, "bond_order": 0.16, "charge": -0.91, "hydrogen_bonds_accepted": 2, "angle_from_the_leaving_atom": 175}, {"atoms": "Si2–H17", "group": "H", "length_ang": 1.483, "bond_order": 0.92, "charge": -0.13, "angle_from_the_leaving_atom": 98}], "other_imaginary_modes_counted_as_real_per_cm": ["14i"]}, {"point": "intermediate 1", "what": "an adduct", "molecules": "Si₄H₁₁O⁻ + C₄H₁₂N⁺ + 3 H₂O", "free_energy_at_25_C_kJ_per_mol": {"ωB97M-V": 28.4, "PBE0-D3(BJ)": 33.0, "r²SCAN-D4": 35.0, "LC-ωPBE-D3(BJ)": 40.8, "ωB97M-V in C-PCM": 17.5}, "energy_without_thermal_terms_by_ωB97M-V_kJ_per_mol": -35.9, "centre": "Si2", "centre's_charge": 0.39, "centre's_neighbours": [{"atoms": "Si2–Si4", "group": "SiH₃, which leaves", "length_ang": 2.572, "bond_order": 0.69, "charge": 0.1}, {"atoms": "Si2–Si1", "group": "SiH₃", "length_ang": 2.342, "bond_order": 0.96, "charge": 0.33, "angle_from_the_leaving_atom": 87}, {"atoms": "Si2–Si3", "group": "SiH₃", "length_ang": 2.34, "bond_order": 0.96, "charge": 0.34, "angle_from_the_leaving_atom": 87}, {"atoms": "Si2–O5", "group": "OH", "length_ang": 1.854, "bond_order": 0.4, "charge": -0.88, "hydrogen_bonds_accepted": 2, "angle_from_the_leaving_atom": 171}, {"atoms": "Si2–H17", "group": "H", "length_ang": 1.491, "bond_order": 0.88, "charge": -0.16, "angle_from_the_leaving_atom": 84}]}, {"point": "saddle 2", "what": "Between the two ends of its descents, Si2–Si4 breaks.", "unstable_mode_per_cm": "51i", "that_mode_mostly_changes": ["Si2–Si4"], "free_energy_at_25_C_kJ_per_mol": {"ωB97M-V": 52.0, "PBE0-D3(BJ)": 60.2, "r²SCAN-D4": 61.6, "LC-ωPBE-D3(BJ)": 72.5, "ωB97M-V in C-PCM": 37.6}, "energy_without_thermal_terms_by_ωB97M-V_kJ_per_mol": -12.9, "centre": "Si2", "centre's_charge": 0.6, "centre's_neighbours": [{"atoms": "Si2–Si4", "group": "SiH₃, which leaves", "length_ang": 3.038, "bond_order": 0.26, "charge": -0.16}, {"atoms": "Si2–Si1", "group": "SiH₃", "length_ang": 2.332, "bond_order": 0.97, "charge": 0.34, "angle_from_the_leaving_atom": 78}, {"atoms": "Si2–Si3", "group": "SiH₃", "length_ang": 2.332, "bond_order": 0.97, "charge": 0.34, "angle_from_the_leaving_atom": 78}, {"atoms": "Si2–O11", "group": "OH", "length_ang": 1.69, "bond_order": 0.69, "charge": -0.88, "hydrogen_bonds_accepted": 1, "angle_from_the_leaving_atom": 79}, {"atoms": "Si2–H17", "group": "H", "length_ang": 1.526, "bond_order": 0.8, "charge": -0.23, "angle_from_the_leaving_atom": 176}]}, {"point": "intermediate 2", "what": "an intermediate with the bond broken and a new group on the centre", "molecules": "C₄H₁₂N⁺ + Si₃H₈O + SiH₃⁻ + 3 H₂O", "free_energy_at_25_C_kJ_per_mol": {"ωB97M-V": 38.7, "PBE0-D3(BJ)": 46.3, "r²SCAN-D4": 45.8, "LC-ωPBE-D3(BJ)": 56.9, "ωB97M-V in C-PCM": 34.3}, "energy_without_thermal_terms_by_ωB97M-V_kJ_per_mol": -21.1, "centre": "Si2", "centre's_charge": 0.64, "centre's_neighbours": [{"atoms": "Si2–Si4", "group": "SiH₃, which leaves", "length_ang": 4.103, "bond_order": 0.03, "charge": -0.22}, {"atoms": "Si2–Si1", "group": "SiH₃", "length_ang": 2.349, "bond_order": 0.98, "charge": 0.36, "angle_from_the_leaving_atom": 141}, {"atoms": "Si2–Si3", "group": "SiH₃", "length_ang": 2.354, "bond_order": 0.97, "charge": 0.35, "angle_from_the_leaving_atom": 69}, {"atoms": "Si2–O5", "group": "OH", "length_ang": 1.67, "bond_order": 0.75, "charge": -0.88, "hydrogen_bonds_accepted": 2, "angle_from_the_leaving_atom": 46}, {"atoms": "Si2–H17", "group": "H", "length_ang": 1.493, "bond_order": 0.9, "charge": -0.15, "angle_from_the_leaving_atom": 110}]}, {"point": "saddle 3", "what": "Between the two ends of its descents, H39 moves from O5 to Si4.", "unstable_mode_per_cm": "867i", "that_mode_mostly_changes": ["O5–H39", "Si4–H39"], "free_energy_at_25_C_kJ_per_mol": {"ωB97M-V": 37.1, "PBE0-D3(BJ)": 42.6, "r²SCAN-D4": 36.4, "LC-ωPBE-D3(BJ)": 53.4, "ωB97M-V in C-PCM": 30.1}, "energy_without_thermal_terms_by_ωB97M-V_kJ_per_mol": -13.3, "note": "By ωB97M-V, with the thermal terms, it lies under a neighbouring minimum, and so is no barrier from that side.", "centre": "Si2", "centre's_charge": 0.65, "centre's_neighbours": [{"atoms": "Si2–Si4", "group": "SiH₃, which leaves", "length_ang": 4.04, "bond_order": 0, "charge": -0.08}, {"atoms": "Si2–Si1", "group": "SiH₃", "length_ang": 2.351, "bond_order": 0.97, "charge": 0.35, "angle_from_the_leaving_atom": 140}, {"atoms": "Si2–Si3", "group": "SiH₃", "length_ang": 2.358, "bond_order": 0.96, "charge": 0.34, "angle_from_the_leaving_atom": 70}, {"atoms": "Si2–O5", "group": "OH", "length_ang": 1.654, "bond_order": 0.79, "charge": -0.92, "hydrogen_bonds_accepted": 2, "angle_from_the_leaving_atom": 44}, {"atoms": "Si2–H17", "group": "H", "length_ang": 1.496, "bond_order": 0.9, "charge": -0.16, "angle_from_the_leaving_atom": 111}], "other_changing_bonds": [{"atoms": "Si4–H39", "length_ang": 1.905, "bond_order": 0.47}, {"atoms": "O5–H39", "length_ang": 1.171, "bond_order": 0.45}]}, {"point": "the products' complex", "molecules": "C₄H₁₂N⁺ + Si₃H₇O⁻ + SiH₄ + 3 H₂O", "free_energy_at_25_C_kJ_per_mol": {"ωB97M-V": -60.8, "PBE0-D3(BJ)": -38.6, "r²SCAN-D4": -51.9, "LC-ωPBE-D3(BJ)": -45.3, "ωB97M-V in C-PCM": -69.5}, "energy_without_thermal_terms_by_ωB97M-V_kJ_per_mol": -115.5, "centre": "Si2", "centre's_charge": 0.72, "centre's_neighbours": [{"atoms": "Si2–Si4", "group": "SiH₄, which leaves", "length_ang": 4.039, "bond_order": 0, "charge": 0.57}, {"atoms": "Si2–Si1", "group": "SiH₃", "length_ang": 2.362, "bond_order": 0.94, "charge": 0.3}, {"atoms": "Si2–Si3", "group": "SiH₃", "length_ang": 2.366, "bond_order": 0.93, "charge": 0.3}, {"atoms": "Si2–O5", "group": "O", "length_ang": 1.608, "bond_order": 0.92, "charge": -1.05, "hydrogen_bonds_accepted": 2}, {"atoms": "Si2–H17", "group": "H", "length_ang": 1.503, "bond_order": 0.86, "charge": -0.19}]}], "barrier": {"at_25_C_kJ_per_mol": {"ωB97M-V": 52.0, "PBE0-D3(BJ)": 60.2, "r²SCAN-D4": 61.6, "LC-ωPBE-D3(BJ)": 72.5, "ωB97M-V in C-PCM": 37.6}, "range_over_the_methods_kJ_per_mol": 34.9, "that_range_as_percent_of_ωB97M-V's_barrier": 67, "by_ωB97M-V_it_runs": "from the separate reactants to saddle 2", "its_parts_by_ωB97M-V_kJ_per_mol": {"energy_in_a_vacuum": -91.1, "the_continuum": 78.2, "zero_point_energy": 9.9, "thermal_enthalpy": -0.4, "minus_T_times_entropy": 55.4}, "the_same_rise_by_the_structures'_B3LYP-D4_kJ_per_mol": 77.6}, "rates": [{"celsius": 25, "barrier_by_ωB97M-V_kJ_per_mol": 52.0, "log10_of_the_rate_per_second_with_1_mol_per_L_of_etchant_with_its_parts_together": {"ωB97M-V": 3.7, "PBE0-D3(BJ)": 2.3, "r²SCAN-D4": 2.0, "LC-ωPBE-D3(BJ)": 0.1, "ωB97M-V in C-PCM": 6.2}}, {"celsius": 80, "barrier_by_ωB97M-V_kJ_per_mol": 62.2, "log10_of_the_rate_per_second_with_1_mol_per_L_of_etchant_with_its_parts_together": {"ωB97M-V": 3.7, "PBE0-D3(BJ)": 2.5, "r²SCAN-D4": 2.2, "LC-ωPBE-D3(BJ)": 0.6, "ωB97M-V in C-PCM": 5.8}}], "net_reaction": {"about": "That bond's reaction with the neutral reagent, between separate molecules in the continuum with no explicit water, each at 1 mol/L but for water, which is pure. Against eight measured equilibria, ωB97M-V's net reactions are 28 kJ/mol (109%) too favourable for the four in which HF replaces a borate's OH, and 6 (47%) off on average for the rest.", "smiles": "O + [SiH3][SiH]([SiH3])[SiH3] >> O[SiH]([SiH3])[SiH3] + [SiH4]", "free_energy_at_25_C_kJ_per_mol": {"ωB97M-V": -60.4, "PBE0-D3(BJ)": -39.5, "r²SCAN-D4": -52.9, "LC-ωPBE-D3(BJ)": -45.9, "CCSD(T)": -53.1, "ωB97M-V in C-PCM": -64.4}, "energy_without_thermal_terms_by_ωB97M-V_kJ_per_mol": -42.9}, "starts_in_the_search": 8227, "series": ["Si–SiH₃, with H or SiH₃ on the centre, in which what changes is the number of SiH₃ groups on the centre", "SiH–SiH₃, with SiH₃ or GeH₃ on the centre, in which what changes is the number of GeH₃ groups on the centre", "MH with three M′H₃ groups, one of which leaves, in which what changes is the elements M and M′", "SiH–SiH₃, with SiH₃ or OSiH₃ on the centre, in which what changes is the number of OSiH₃ groups on the centre", "SiH(SiH₃)₂–SiH₃ with each etchant"], "structures_ang": {"the separate cluster": ["Si -0.854 -2.035 -0.219", "Si -0.554 0.232 0.304", "Si -0.176 1.452 -1.663", "Si 1.281 0.477 1.745", "H 0.366 -2.557 -0.890", "H -1.093 -2.835 1.012", "H -2.010 -2.222 -1.136", "H -1.780 0.748 0.977", "H 1.048 0.942 -2.337", "H 0.017 2.896 -1.365", "H -1.322 1.314 -2.602", "H 1.491 1.907 2.096", "H 1.077 -0.292 3.001", "H 2.510 -0.028 1.078"], "the reactants' complex": ["Si -0.526 -2.895 2.290", "Si -1.525 -1.045 1.254", "Si -2.873 -1.770 -0.525", "Si -2.823 0.182 2.773", "O 1.820 1.247 2.045", "C -0.572 1.148 -2.372", "N 0.806 0.627 -2.646", "C 1.797 1.366 -1.795", "C 1.138 0.832 -4.093", "C 0.863 -0.836 -2.322", "O 1.077 0.493 4.434", "O -0.206 2.750 1.355", "O 2.566 -1.039 1.027", "H 0.386 -2.477 3.385", "H -1.581 -3.771 2.867", "H 0.250 -3.691 1.303", "H -0.465 -0.163 0.705", "H -2.074 -2.539 -1.516", "H -3.960 -2.648 -0.016", "H -3.494 -0.613 -1.223", "H -3.901 -0.679 3.328", "H -3.454 1.350 2.104", "H -1.998 0.680 3.906", "H 2.598 1.818 2.109", "H -0.792 1.004 -1.309", "H -1.286 0.589 -2.988", "H -0.598 2.214 -2.625", "H 2.798 0.972 -2.007", "H 1.539 1.209 -0.742", "H 1.743 2.432 -2.047", "H 1.091 1.905 -4.312", "H 0.405 0.285 -4.699", "H 2.148 0.448 -4.276", "H 0.633 -0.965 -1.260", "H 1.874 -1.200 -2.539", "H 0.124 -1.358 -2.941", "H 1.365 0.802 3.508", "H 0.117 0.622 4.449", "H -0.614 2.315 0.593", "H 0.584 2.159 1.599", "H 2.283 -0.148 1.430", "H 2.737 -1.611 1.789"], "saddle 1": ["Si -0.052 3.199 0.775", "Si 0.746 1.793 -0.912", "Si 0.894 2.727 -3.050", "Si 3.071 1.696 -0.308", "O -1.499 1.700 -1.428", "C 0.307 -0.892 2.370", "N 0.471 -2.182 1.624", "C 0.434 -3.326 2.591", "C -0.642 -2.329 0.630", "C 1.786 -2.179 0.904", "O -2.875 0.464 0.412", "O -1.799 -0.171 -3.211", "O -3.385 -1.603 -1.406", "H -0.945 4.260 0.234", "H -0.824 2.435 1.793", "H 1.049 3.893 1.508", "H 0.451 0.342 -0.823", "H 2.242 3.300 -3.335", "H -0.094 3.824 -3.243", "H 0.635 1.699 -4.096", "H 3.740 3.036 -0.350", "H 3.316 1.184 1.079", "H 3.903 0.818 -1.193", "H -1.891 2.547 -1.690", "H 0.333 -0.068 1.650", "H -0.659 -0.910 2.889", "H 1.129 -0.797 3.089", "H -0.532 -3.311 3.110", "H 1.255 -3.203 3.308", "H 0.552 -4.260 2.030", "H -1.594 -2.330 1.173", "H -0.506 -3.274 0.093", "H -0.602 -1.483 -0.064", "H 2.588 -2.058 1.642", "H 1.790 -1.345 0.194", "H 1.893 -3.132 0.373", "H -3.632 1.018 0.648", "H -2.356 1.001 -0.280", "H -1.659 0.589 -2.548", "H -0.913 -0.523 -3.381", "H -2.828 -1.211 -2.118", "H -3.299 -0.939 -0.685"], "intermediate 1": ["Si 0.063 3.249 0.777", "Si 0.435 1.801 -1.026", "Si 1.142 2.811 -3.016", "Si 2.907 1.783 -0.315", "O -1.344 1.541 -1.477", "C 0.325 -0.886 2.285", "N 0.465 -2.181 1.543", "C 0.453 -3.319 2.518", "C -0.677 -2.331 0.582", "C 1.759 -2.186 0.786", "O -2.813 0.553 0.580", "O -1.828 -0.645 -2.979", "O -3.685 -1.564 -1.074", "H -1.310 3.834 0.878", "H 0.311 2.558 2.076", "H 1.013 4.398 0.720", "H 0.528 0.325 -0.838", "H 1.850 4.088 -2.715", "H 0.068 3.142 -4.002", "H 2.116 1.943 -3.741", "H 3.774 3.015 -0.378", "H 3.119 1.317 1.104", "H 3.715 0.776 -1.096", "H -1.802 2.336 -1.793", "H 0.330 -0.067 1.559", "H -0.623 -0.901 2.835", "H 1.170 -0.788 2.978", "H -0.498 -3.300 3.063", "H 1.294 -3.193 3.210", "H 0.555 -4.257 1.959", "H -1.612 -2.326 1.151", "H -0.558 -3.281 0.047", "H -0.653 -1.490 -0.119", "H 2.582 -2.064 1.500", "H 1.747 -1.355 0.072", "H 1.849 -3.142 0.257", "H -3.484 1.217 0.794", "H -2.282 0.955 -0.159", "H -2.191 -0.363 -3.831", "H -1.643 0.199 -2.482", "H -3.087 -1.336 -1.819", "H -3.480 -0.867 -0.413"], "saddle 2": ["Si -0.488 -3.616 -2.574", "Si -0.581 -1.343 -2.057", "Si 0.909 -0.146 -3.393", "Si 2.113 -2.151 -0.908", "O -3.104 0.295 0.376", "C 1.724 1.327 0.604", "N 0.660 2.284 1.052", "C -0.189 2.668 -0.123", "C 1.297 3.510 1.631", "C -0.193 1.623 2.093", "O -0.776 -0.907 -0.436", "O -0.744 -2.401 1.804", "O -2.713 -0.823 2.854", "H 0.677 -3.895 -3.457", "H -1.700 -4.132 -3.294", "H -0.359 -4.469 -1.358", "H -1.959 -0.893 -2.530", "H 0.254 0.603 -4.518", "H 1.897 -1.069 -4.017", "H 1.664 0.882 -2.627", "H 2.953 -3.325 -1.394", "H 3.225 -1.115 -0.820", "H 2.039 -2.520 0.566", "H -3.890 -0.089 -0.041", "H 1.233 0.448 0.173", "H 2.328 1.045 1.474", "H 2.345 1.824 -0.150", "H 0.451 3.152 -0.870", "H -0.640 1.760 -0.537", "H -0.967 3.359 0.222", "H 1.913 3.981 0.857", "H 1.918 3.209 2.483", "H 0.505 4.193 1.959", "H -0.981 2.323 2.394", "H -0.630 0.718 1.660", "H 0.441 1.368 2.950", "H -1.637 -0.454 -0.247", "H -3.080 -0.092 1.287", "H -0.643 -1.909 0.948", "H 0.138 -2.387 2.205", "H -3.420 -1.396 3.186", "H -1.989 -1.439 2.573"], "intermediate 2": ["Si -0.972 0.226 -3.332", "Si -0.931 -1.662 -1.935", "Si 1.231 -2.586 -1.821", "Si 0.004 -2.752 1.909", "O -1.509 -1.224 -0.430", "C 1.401 1.406 -0.075", "N 1.902 1.422 1.337", "C 0.737 1.346 2.278", "C 2.800 0.242 1.559", "C 2.666 2.687 1.583", "O -4.350 -1.453 -0.360", "O -2.254 1.357 0.147", "O -4.558 1.221 -1.326", "H -0.475 -0.142 -4.686", "H -2.352 0.764 -3.474", "H -0.105 1.309 -2.795", "H -1.822 -2.694 -2.543", "H 2.182 -1.695 -1.111", "H 1.250 -3.924 -1.172", "H 1.723 -2.758 -3.219", "H 1.507 -2.970 1.823", "H -0.406 -4.193 2.181", "H -0.056 -2.233 3.339", "H -1.032 -1.704 0.378", "H 2.262 1.418 -0.753", "H 0.776 2.293 -0.234", "H 0.811 0.496 -0.220", "H 1.119 1.366 3.306", "H 0.198 0.411 2.087", "H 0.084 2.207 2.094", "H 3.147 0.260 2.599", "H 2.229 -0.672 1.362", "H 3.649 0.317 0.869", "H 3.033 2.676 2.617", "H 1.993 3.537 1.425", "H 3.506 2.727 0.880", "H -3.372 -1.456 -0.303", "H -4.548 -0.565 -0.726", "H -1.907 0.448 -0.022", "H -1.542 1.955 -0.124", "H -3.706 1.380 -0.848", "H -4.313 1.210 -2.264"], "saddle 3": ["Si 1.581 2.861 1.064", "Si 1.653 0.672 1.921", "Si 3.226 -0.616 0.727", "Si 0.141 -3.004 1.201", "O 0.145 -0.008 1.896", "C -1.915 -0.960 -1.881", "N -0.688 -0.587 -2.657", "C -1.084 -0.106 -4.021", "C 0.205 -1.784 -2.789", "C 0.044 0.502 -1.935", "O -2.147 2.920 3.287", "O -1.923 1.520 0.807", "O -1.319 0.446 4.147", "H 1.159 2.883 -0.362", "H 2.931 3.483 1.152", "H 0.635 3.712 1.838", "H 2.167 0.778 3.322", "H 3.502 -1.930 1.371", "H 2.802 -0.865 -0.675", "H 4.512 0.137 0.684", "H 0.555 -3.932 2.326", "H -1.154 -3.663 0.769", "H 1.066 -3.486 0.104", "H -1.199 0.924 1.105", "H -2.440 -1.757 -2.421", "H -2.552 -0.072 -1.790", "H -1.605 -1.308 -0.889", "H -1.739 0.765 -3.905", "H -1.612 -0.917 -4.536", "H -0.175 0.168 -4.569", "H 1.092 -1.494 -3.363", "H -0.348 -2.575 -3.309", "H 0.494 -2.116 -1.785", "H 0.956 0.742 -2.493", "H 0.293 0.141 -0.932", "H -0.609 1.379 -1.869", "H -1.382 3.515 3.288", "H -1.819 2.086 3.705", "H 0.116 -1.145 1.617", "H -2.085 2.083 1.592", "H -0.715 0.389 4.902", "H -0.765 0.221 3.354"], "the products' complex": ["Si -1.647 -3.144 0.898", "Si -2.138 -0.911 0.305", "Si -2.635 -0.947 -2.009", "Si -2.298 0.654 4.024", "O -0.951 0.088 0.727", "C 0.668 1.026 -2.380", "N 1.908 0.294 -1.963", "C 2.518 0.986 -0.781", "C 2.888 0.282 -3.097", "C 1.557 -1.115 -1.589", "O 1.534 2.161 2.514", "O -0.710 2.658 0.878", "O 1.074 -0.613 2.192", "H -0.413 -3.623 0.211", "H -1.417 -3.312 2.362", "H -2.747 -4.077 0.517", "H -3.460 -0.594 0.945", "H -3.881 -1.732 -2.255", "H -1.559 -1.574 -2.826", "H -2.860 0.417 -2.570", "H -0.890 1.095 4.165", "H -2.984 1.474 2.998", "H -2.990 0.834 5.327", "H -2.344 -0.778 3.649", "H 0.942 2.055 -2.639", "H -0.037 1.016 -1.541", "H 0.239 0.514 -3.249", "H 2.772 2.012 -1.073", "H 1.788 0.991 0.034", "H 3.419 0.438 -0.483", "H 3.132 1.319 -3.355", "H 2.426 -0.226 -3.951", "H 3.787 -0.254 -2.773", "H 0.836 -1.084 -0.765", "H 1.115 -1.607 -2.464", "H 2.473 -1.631 -1.280", "H 1.468 1.180 2.484", "H 0.766 2.445 1.967", "H -1.448 2.995 1.405", "H -0.876 1.660 0.799", "H 0.721 -0.988 3.012", "H 0.259 -0.386 1.633"]}, "run_times": ["search by a learned potential (OrbMol-v2) plus a model of solvation (42 atoms): 1,186 s on 32 vCPUs (AMD EPYC).", "convergence of saddles, with the descents to their ends, by B3LYP-D4 in C-PCM water, in PySCF, 4 runs (42 atoms): 1,351 to 2,431 s each on 16 vCPUs (AMD EPYC).", "relaxation of the lowest candidates by B3LYP-D4 in C-PCM water, in PySCF, 4 runs (42 atoms): 827 to 1,191 s each on 16 vCPUs (AMD EPYC, Intel Xeon).", "vibrations by B3LYP-D4 in C-PCM water, in PySCF, 14 runs (42 atoms): 701 to 1,721 s each on 32 vCPUs (AMD EPYC, Intel Xeon).", "def2-TZVPD single points in PySCF, in four functionals in SMD water, and in ωB97M-V also in C-PCM and a vacuum, 9 runs (42 atoms): 1,381 to 2,300 s each on 8 vCPUs (Intel Xeon).", "search by a learned potential (OrbMol-v2) plus a model of solvation, 3 runs (12 to 28 atoms): 17 to 2,044 s each on 16 vCPUs (AMD EPYC).", "relaxation of the lowest candidates by B3LYP-D4 in C-PCM water, in PySCF, 4 runs (3 to 14 atoms): 15 to 125 s each on 4 vCPUs (AMD EPYC).", "vibrations by B3LYP-D4 in C-PCM water, in PySCF, 2 runs (14 to 28 atoms): 98 to 659 s each on 16 vCPUs (AMD EPYC).", "relaxation of the lowest candidates by B3LYP-D4 in C-PCM water, in PySCF (28 atoms): 419 s on 8 vCPUs (AMD EPYC).", "search by a learned potential (OrbMol-v2) plus a model of solvation, 2 runs (3 to 5 atoms): 10 to 16 s each on 4 vCPUs (AMD EPYC).", "vibrations by B3LYP-D4 in C-PCM water, in PySCF, 3 runs (3 to 12 atoms): 7 to 205 s each on 4 vCPUs (AMD EPYC).", "def2-TZVPD single points in PySCF, in four functionals in SMD water, and in ωB97M-V also in C-PCM and a vacuum, 5 runs (3 to 28 atoms): 18 to 758 s each on 4 vCPUs (AMD EPYC)."]}